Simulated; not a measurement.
{"formula": "HfOsGe", "space_group": "P-62m", "property": "relaxed structure and formation energy", "method": {"name": "r²SCAN", "program": "dft", "known_error": "On alloys and other crystals with few anions or none in our tests, it missed measured formation enthalpies by 0.05 eV per atom and volumes by 1.5% on average. Its competing phases and elements may have used one too. Put on one zero, their energies agreed within 0.13 meV per atom in nine of ten, but about one magnetic run in fifty ended in another state."}, "notes": ["A learned potential took the relaxation's first steps, and DFT finished it. No distortion of lower symmetry was looked for, except any that an order of spins or orbitals brings, so the crystal may be unstable against one.", "The values with spin–orbit coupling rest on a further run, with no atom moved. All the others leave it out.", "The hull is built from a list of measured and predicted phases of these elements, in the same method. Most of those were relaxed by a learned potential and then loosely by DFT, which in a few left the potential's cell as it was.", "In our tests the cohesive energies of 22 transition metals missed by 0.4 eV per atom on average, and a compound carries its elements' errors in proportion.", "The states at the Fermi level are averaged over about 0.1 eV.", "A label such as Ge1 counts that element's sites, in the structure's order.", "The formation energy is relative to hcp Hf, hcp Os and diamond Ge.", "A real form can lie above another if it is made at high pressure or temperature. DFT can also misrank two forms, as r²SCAN puts rutile above anatase, and hcp Co above bcc."], "values": {"formation_energy_eV_per_atom": -0.641, "energy_above_hull_meV_per_atom": 26, "cohesive_energy_eV_per_atom": 6.76, "band_gap_eV": 0.0, "states_at_fermi_level_per_eV_per_atom": 0.39, "unenhanced_sommerfeld_coefficient_mJ_per_K2_per_mol_of_atoms": 0.92, "density_g_per_cm3": 15.0, "volume_Å3_per_atom": 16.29, "magnetic_order": "none", "formation_energy_with_spin_orbit_eV_per_atom": -0.636, "band_gap_with_spin_orbit_eV": 0.0, "states_at_fermi_level_with_spin_orbit_per_eV_per_atom": 0.41, "dimensions_of_bonding": 3, "is_polar": false, "nearest_neighbours_Å": {"Os–Ge": 2.51, "Hf–Ge": 2.76}, "neighbours": {"Hf": "5 Ge (4 at 2.76 and 1 at 2.78 Å), 6 Os (2 at 2.94 and 4 at 3.08 Å) and 4 Hf at 3.48 Å", "Os": "4 Ge (2 at 2.51 and 2 at 2.57 Å), 2 Os at 2.86 Å and 6 Hf (2 at 2.94 and 4 at 3.08 Å)", "Ge1": "6 Os at 2.51 Å and 3 Hf at 2.78 Å", "Ge2": "3 Os at 2.57 Å and 6 Hf at 2.76 Å"}, "shortest_distances_of_other_pairs_Å": {"Ge–Ge": 3.78}, "lowest_mixture_of_other_formulas": [{"formula": "Hf4Os7Ge6", "space_group": "Im-3m", "share_of_atoms": 0.675, "formation_energy_eV_per_atom": -0.486, "structure_is_from": "Alexandria"}, {"formula": "Hf5Ge4", "space_group": "Pnma", "share_of_atoms": 0.214, "formation_energy_eV_per_atom": -0.763, "structure_is_from": "the Materials Project"}, {"formula": "HfOs", "space_group": "Pm-3m", "share_of_atoms": 0.111, "formation_energy_eV_per_atom": -0.773, "structure_is_from": "the Materials Project"}], "energy_above_that_mixture_meV_per_atom": -63}, "structure": {"cell": {"a": 6.689, "c": 3.784}, "sites": [["Hf", "3f", 0.4163, 0, 0], ["Os", "3g", 0.7535, 0, 0.5], ["Ge", "1a", 0, 0, 0], ["Ge", "2d", "1/3", "2/3", 0.5]], "relaxed_in": "r²SCAN", "before_relaxation": {"source": "a calculated one from the Materials Project", "space_group": "P-62m", "cell": {"a": 6.69, "c": 3.773}, "sites": [["Hf", "3f", 0.4174, 0, 0], ["Os", "3g", 0.7531, 0, 0.5], ["Ge", "1a", 0, 0, 0], ["Ge", "2d", "1/3", "2/3", 0.5]]}}, "notes_on_the_results": {"notes": ["The crystal lies 26 meV per atom above another structure of this formula, one built by analogy with a form of HfOsSi, in space group Ima2. That structure has a formation energy of −0.667 eV per atom and 16.2 Å³ per atom, and is listed with 18 atoms in its primitive cell. On its own mesh of k-points, that structure's gap is zero in r²SCAN.", "The relaxed crystal is itself among the listed phases, one from the Materials Project, and the Materials Project or the COD lists a sample in its space group.", "No lower state came from starting with parallel spins."]}, "run_times": {"relaxation_and_ground_state": ["r²SCAN single point, 5 runs (9 atoms): from 8 s (243 k-points, light settings) to 18 s (832 k-points) on 4 vCPUs, summing to 60 s.", "r²SCAN relaxation (9 atoms, 360 k-points, 6 steps): 29 s on 4 vCPUs (Intel Xeon 6975P-C).", "r²SCAN single point with band energies (9 atoms, 396 k-points, bands at 144 k-points): 27 s on 4 vCPUs (AMD EPYC).", "r²SCAN single point with density of states (9 atoms, 200 k-points, 1,600-point k-mesh for the density of states): 46 s on 4 vCPUs (Intel Xeon Platinum 8488C).", "r²SCAN+SOC single point with density of states (9 atoms, 200 k-points, 1,600-point k-mesh for the density of states): 38 s on 16 vCPUs (AMD EPYC).", "Together these used 21 vCPU-minutes."]}}